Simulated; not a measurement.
{"subject": "A step of wet etching: the Si–Ge bond of SiF₃–Ge(SiH₃)₃, attacked in water by H₂O₂, as an oxidant, with 3 further water molecules", "context": "The cluster is a free molecule that stands for one site of SiGe, with no lattice to hold it. The etchant is met in peroxide baths. Clusters and etchants are crossed systematically, so this needn't be a workable etch, and one step's rate isn't a film's etch rate.", "cluster_smiles": "F[Si:1](F)(F)[Ge:2]([SiH3])([SiH3])[SiH3]", "etchant_smiles": "[OH:3][OH:4]", "numbered_atoms": "1 is the centre, 2 leaves it, and 3 or an atom like it attacks, and parts from 4. Protons on N, O, S and halogens are free to move, so the names are of the starting forms.", "total_charge": 0, "method": {"search": "A learned potential (OrbMol-v2), with a correction for the solvent that we fitted to DFT, searched at random for the complexes, intermediates and saddles, with protons passing directly or by way of the other molecules. It kept only paths on which the named etchant breaks the named bond, though a water may bind the centre too, and which leave the cluster's other bonds whole. So an attack by another of the molecules, on another bond or on a capping group may be faster. Most of that search ran on a quicker network that we taught to copy the potential, which then refined the lowest. All structures are closed shells, so no path by way of radicals, or of the solid's own electrons and holes, was searched.", "structures_and_vibrations": "B3LYP-D4 in PySCF, in a C-PCM continuum of water with SMD's radii (but at least 2 Å for metals), then converged the lowest candidates, followed each saddle downhill to both its ends by relaxations in short steps, and gave the vibrations, by differences of its forces. Its basis is def2-SVP on H to F, and def2-TZVP on heavier atoms without the main groups' f functions, with diffuse functions on N, chalcogens and halogens. Every structure, vibration and energy here is from DFT or beyond. ", "energies": "Final energies are single points by PySCF, in the def2-TZVPD basis with density fitting, in SMD's continuum of water at 25 °C, with SMD18's radii for Br and I and at least 2 Å for each metal. Elements past Kr have def2's scalar-relativistic core potentials, and there is no other relativity, no spin–orbit coupling and no counterpoise correction. The second continuum is C-PCM, with 1.2 times the van der Waals radii (1.32 Å for H, and at least 2.4 Å for metals) and no surface tensions. The values in a vacuum are on the same structures. There most ions with two or more negative charges don't bind their last electrons, which only the basis holds in. CCSD(T) is a composite estimate of its basis limit in a vacuum, with ωB97M-V's solvation energy added: Hartree–Fock in quadruple zeta, MP2's correlation extrapolated from triple and quadruple zeta (both by PySCF), and Psi4's DLPNO-CCSD(T) less its local MP2 in triple zeta, with its normal cut-offs, but for a tight one on pairs and looser ones on triples. The bases are jun-cc-pV(n+d)Z for H, B to F and Al to Cl, cc-pwCVnZ for the d block, and aug-cc-pwCVnZ less its highest diffuse shell for the heavier p block, with core potentials from Cu on. The d block's outer cores and the heavier p block's d shells are correlated, and other cores are frozen. On 14 small reactions of ours, the local approximation was 0.014 eV (0.6% of their mean size) from canonical CCSD(T) on average, and at most 0.04 eV (3%), and bound every complex a little too weakly.", "charges_and_bond_orders": "Charges, Wiberg's bond orders (both in intrinsic atomic orbitals) and frontier levels are ωB97M-V's in SMD. Atoms are numbered by their lines in that point's own structure, and angles are in degrees.", "free_energies": "A free energy adds to each method's energy the zero-point and thermal terms of a rigid rotor and harmonic oscillator, with Grimme's free-rotor entropy for soft modes, at 1 mol/L. Each state is the lowest arrangement that was found for it, with no symmetry number or entropy of conformers, so values are for one bond. Changes of conformer and of hydrogen bonds, the moves of protons away from an intermediate's centre or within the reactants' and products' complexes, and a metal's uptake of water are all taken to be fast.", "barriers_and_rates": "The barrier is the largest rise in free energy along the path, from the separate reactants, their complex, or any intermediate that is reached before that rise's top. B3LYP-D4, with estimated thermal terms, judges which minima off the path are so reached. But where such a minimum seemed deep enough to raise the barrier, and its way in lay within about 30 kJ/mol of that top, ωB97M-V at 25 °C settles it for all methods. Every method's barrier is along the path that is lowest by ωB97M-V, which needn't be its own lowest. Rates are Eyring's, with no tunnelling or recrossing. The continuum is that of pure water at 25 °C at every temperature, which is a rough stand-in for a hot or concentrated bath, and its own entropy is counted in the energy. Bringing molecules together costs a gas's entropy here, so a barrier from the separate reactants probably grows too fast with temperature, by roughly 15 kJ/mol in 100 K, and these rates give no reliable activation energy."}, "known_errors": "These calculations missed their check against measurements, in every method. On 31 measured rates of molecules in water, ωB97M-V's barriers are 13 kJ/mol (17%) off on average, which is over a hundredfold in rate. It orders 49 of 53 clearly different pairs of molecules' rates rightly, but its differences are about as far off as the measured ones are large. Against 19 etch rates of Si, Ge and their compounds, each taken as one site's barrier, it's 27 kJ/mol (30%) off, and orders only 16 of 21 clear pairs rightly, so it doesn't predict selectivities. Its 22 activation energies are 30 kJ/mol (51%) too low on average. No molecule tested an oxidation, fluoride's attack on Si, or any bond of Si or Ge but Si–O, and nothing tested HfO₂, ZrO₂, a low-k film or any III–V compound but AlN. For bonds of Ge, ωB97M-V rightly makes SiGe slower than Si in TMAH, but with a barrier 40 kJ/mol (46%) too high. That of Ge in H₂O₂ is 57 (83%) too high, which wrongly makes it slower than Si there, though it really etches far faster. In our oxidations by peroxides, ωB97M-V is on average 14 kJ/mol (about 12% of the barrier) above CCSD(T) at 100 highest saddles whose O–O is over 1.7 Å, by up to 49, but on average level with it at 292 shorter ones. So a barrier with a long O–O is probably too high, and its choice between two mechanisms with unlike O–O lengths is unreliable. The products' complex is the lowest oxidised form that was found, which may lie further steps beyond the last saddle. In our own tests, three new searches in place of the one, with an earlier and less thorough way of following them up, moved 102 barriers by 4 kJ/mol (6%) on average, 13 of them by over 10, and by at most 26. Converging and vibrating the structures again in a triple-zeta basis on every atom moved 21 smaller cases' barriers by 1.2 kJ/mol (1.4%) on average, and by at most 4. The forces leave out the grid's response. Adding it, on a finer grid, moved 34 structures' free energies by 0.3 kJ/mol on average (0.4% of a typical barrier), and by at most 3.", "separate_reactants": {"about": "The zero of every level is the cluster alone at 1 mol/L, and the etchant together with its waters at 1 mol/L, each in the continuum.", "cluster": {"centre": "Si2", "centre's_charge": 1.73, "centre's_neighbours": [{"atoms": "Si2–Ge5", "group": "Ge(Si)(Si)(Si), which leaves", "length_ang": 2.363, "bond_order": 0.93, "charge": -0.39}, {"atoms": "Si2–F1", "group": "F", "length_ang": 1.606, "bond_order": 0.65, "charge": -0.57, "hydrogen_bonds_accepted": 0, "angle_from_the_leaving_atom": 114}, {"atoms": "Si2–F3", "group": "F", "length_ang": 1.607, "bond_order": 0.65, "charge": -0.57, "hydrogen_bonds_accepted": 0, "angle_from_the_leaving_atom": 114}, {"atoms": "Si2–F4", "group": "F", "length_ang": 1.606, "bond_order": 0.65, "charge": -0.57, "hydrogen_bonds_accepted": 0, "angle_from_the_leaving_atom": 114}], "highest_filled_eV": -9.93, "lowest_empty_eV": 0.764}, "etchant_with_its_waters": {"molecules": "H₂O₂ + 3 H₂O", "highest_filled_eV": -10.452}}, "mechanism": "oxidation in several steps", "lowest_path_found": [{"point": "the reactants' complex", "molecules": "GeSi₄H₉F₃ + H₂O₂ + 3 H₂O", "free_energy_at_25_C_kJ_per_mol": {"ωB97M-V": 28.3, "PBE0-D3(BJ)": 34.7, "r²SCAN-D4": 28.1, "LC-ωPBE-D3(BJ)": 33.9, "ωB97M-V in C-PCM": 29.5}, "energy_without_thermal_terms_by_ωB97M-V_kJ_per_mol": -28.8, "centre": "Si2", "centre's_charge": 1.7, "centre's_neighbours": [{"atoms": "Si2–Ge5", "group": "Ge(Si)(Si)(Si), which leaves", "length_ang": 2.368, "bond_order": 0.93, "charge": -0.36}, {"atoms": "Si2–F1", "group": "F", "length_ang": 1.61, "bond_order": 0.64, "charge": -0.57, "hydrogen_bonds_accepted": 0, "angle_from_the_leaving_atom": 120}, {"atoms": "Si2–F3", "group": "F", "length_ang": 1.608, "bond_order": 0.64, "charge": -0.57, "hydrogen_bonds_accepted": 0, "angle_from_the_leaving_atom": 119}, {"atoms": "Si2–F4", "group": "F", "length_ang": 1.623, "bond_order": 0.62, "charge": -0.59, "hydrogen_bonds_accepted": 0, "angle_from_the_leaving_atom": 107}]}, {"point": "saddle 1", "what": "Between the two ends of its descents, Si2–O10 forms and H24 moves from O10 to O11.", "unstable_mode_per_cm": "409i", "that_mode_mostly_changes": ["O11–H24", "O10–H24"], "free_energy_at_25_C_kJ_per_mol": {"ωB97M-V": 30.4, "PBE0-D3(BJ)": 30.6, "r²SCAN-D4": 18.9, "LC-ωPBE-D3(BJ)": 29.7, "ωB97M-V in C-PCM": 33.8}, "energy_without_thermal_terms_by_ωB97M-V_kJ_per_mol": -24.4, "centre": "Si2", "centre's_charge": 1.69, "centre's_neighbours": [{"atoms": "Si2–Ge5", "group": "Ge(Si)(Si)(Si), which leaves", "length_ang": 2.39, "bond_order": 0.87, "charge": -0.37}, {"atoms": "Si2–F1", "group": "F", "length_ang": 1.64, "bond_order": 0.59, "charge": -0.59, "hydrogen_bonds_accepted": 0, "angle_from_the_leaving_atom": 119}, {"atoms": "Si2–F3", "group": "F", "length_ang": 1.637, "bond_order": 0.6, "charge": -0.59, "hydrogen_bonds_accepted": 0, "angle_from_the_leaving_atom": 128}, {"atoms": "Si2–F4", "group": "F", "length_ang": 1.683, "bond_order": 0.53, "charge": -0.63, "hydrogen_bonds_accepted": 0, "angle_from_the_leaving_atom": 93}, {"atoms": "Si2–O10", "group": "OH(O)", "length_ang": 1.908, "bond_order": 0.41, "charge": -0.44, "hydrogen_bonds_accepted": 0, "angle_from_the_leaving_atom": 92}], "other_changing_bonds": [{"atoms": "O10–H24", "length_ang": 1.206, "bond_order": 0.42}, {"atoms": "O11–H24", "length_ang": 1.206, "bond_order": 0.42}]}, {"point": "intermediate 1", "what": "an adduct", "molecules": "GeSi₄H₁₀O₂F₃⁻ + H₃O⁺ + 2 H₂O", "free_energy_at_25_C_kJ_per_mol": {"ωB97M-V": 26.5, "PBE0-D3(BJ)": 24.9, "r²SCAN-D4": 12.9, "LC-ωPBE-D3(BJ)": 27.5, "ωB97M-V in C-PCM": 41.9}, "energy_without_thermal_terms_by_ωB97M-V_kJ_per_mol": -35.9, "centre": "Si2", "centre's_charge": 1.71, "centre's_neighbours": [{"atoms": "Si2–Ge5", "group": "Ge(Si)(Si)(Si), which leaves", "length_ang": 2.411, "bond_order": 0.82, "charge": -0.39}, {"atoms": "Si2–F1", "group": "F", "length_ang": 1.694, "bond_order": 0.51, "charge": -0.63, "hydrogen_bonds_accepted": 0, "angle_from_the_leaving_atom": 90}, {"atoms": "Si2–F3", "group": "F", "length_ang": 1.637, "bond_order": 0.6, "charge": -0.6, "hydrogen_bonds_accepted": 0, "angle_from_the_leaving_atom": 124}, {"atoms": "Si2–F4", "group": "F", "length_ang": 1.655, "bond_order": 0.58, "charge": -0.58, "hydrogen_bonds_accepted": 1, "angle_from_the_leaving_atom": 126}, {"atoms": "Si2–O10", "group": "O(O)", "length_ang": 1.799, "bond_order": 0.52, "charge": -0.52, "hydrogen_bonds_accepted": 1, "angle_from_the_leaving_atom": 85}]}, {"point": "saddle 2", "what": "Between the two ends of its descents, Ge5–O9 forms, Si2–Ge5 breaks, O9–O10 breaks and H27 moves from O12 to O10.", "unstable_mode_per_cm": "319i", "that_mode_mostly_changes": ["O9–O10", "Ge5–O9"], "free_energy_at_25_C_kJ_per_mol": {"ωB97M-V": 56.6, "PBE0-D3(BJ)": 44.0, "r²SCAN-D4": 9.2, "LC-ωPBE-D3(BJ)": 74.1, "ωB97M-V in C-PCM": 67.2}, "energy_without_thermal_terms_by_ωB97M-V_kJ_per_mol": -2.3, "centre": "Si2", "centre's_charge": 1.79, "centre's_neighbours": [{"atoms": "Si2–Ge5", "group": "Ge(Si)(Si)(Si), which leaves", "length_ang": 2.507, "bond_order": 0.64, "charge": -0.34}, {"atoms": "Si2–F1", "group": "F", "length_ang": 1.667, "bond_order": 0.55, "charge": -0.59, "hydrogen_bonds_accepted": 1, "angle_from_the_leaving_atom": 170}, {"atoms": "Si2–F3", "group": "F", "length_ang": 1.643, "bond_order": 0.58, "charge": -0.6, "hydrogen_bonds_accepted": 0, "angle_from_the_leaving_atom": 91}, {"atoms": "Si2–F4", "group": "F", "length_ang": 1.646, "bond_order": 0.56, "charge": -0.59, "hydrogen_bonds_accepted": 1, "angle_from_the_leaving_atom": 95}, {"atoms": "Si2–O9", "group": "O(O)", "length_ang": 1.683, "bond_order": 0.7, "charge": -0.56, "hydrogen_bonds_accepted": 0, "angle_from_the_leaving_atom": 76}], "other_changing_bonds": [{"atoms": "Ge5–O9", "length_ang": 2.663, "bond_order": 0.13}, {"atoms": "O9–O10", "length_ang": 1.604, "bond_order": 0.82}, {"atoms": "O10–H27", "length_ang": 1.555, "bond_order": 0.17}, {"atoms": "O12–H27", "length_ang": 1.026, "bond_order": 0.66}], "other_imaginary_modes_counted_as_real_per_cm": ["6i"]}, {"point": "the products' complex", "molecules": "GeSi₄H₁₀O₂F₃⁻ + H₃O⁺ + 2 H₂O", "free_energy_at_25_C_kJ_per_mol": {"ωB97M-V": -425.7, "PBE0-D3(BJ)": -409.4, "r²SCAN-D4": -430.2, "LC-ωPBE-D3(BJ)": -423.9, "ωB97M-V in C-PCM": -418.5}, "energy_without_thermal_terms_by_ωB97M-V_kJ_per_mol": -492.3, "centre": "Si2", "centre's_charge": 1.99, "centre's_neighbours": [{"atoms": "Si2–Ge5", "group": "Ge(O)(Si)(Si)(Si), which leaves", "length_ang": 3.182, "bond_order": 0, "charge": 0.31}, {"atoms": "Si2–F1", "group": "F", "length_ang": 1.64, "bond_order": 0.6, "charge": -0.6, "hydrogen_bonds_accepted": 0}, {"atoms": "Si2–F3", "group": "F", "length_ang": 1.689, "bond_order": 0.51, "charge": -0.65, "hydrogen_bonds_accepted": 0}, {"atoms": "Si2–F4", "group": "F", "length_ang": 1.718, "bond_order": 0.48, "charge": -0.63, "hydrogen_bonds_accepted": 0}, {"atoms": "Si2–O9", "group": "O(Ge)", "length_ang": 1.674, "bond_order": 0.67, "charge": -0.91, "hydrogen_bonds_accepted": 1}, {"atoms": "Si2–O10", "group": "OH", "length_ang": 1.677, "bond_order": 0.68, "charge": -0.88, "hydrogen_bonds_accepted": 1}], "imaginary_modes_counted_as_real_per_cm": ["30i", "7i"]}], "barrier": {"at_25_C_kJ_per_mol": {"ωB97M-V": 56.6, "PBE0-D3(BJ)": 44.0, "r²SCAN-D4": 28.1, "LC-ωPBE-D3(BJ)": 74.1, "ωB97M-V in C-PCM": 67.2}, "range_over_the_methods_kJ_per_mol": 46.0, "that_range_as_percent_of_ωB97M-V's_barrier": 81, "by_ωB97M-V_it_runs": "from the separate reactants to saddle 2", "its_parts_by_ωB97M-V_kJ_per_mol": {"energy_in_a_vacuum": -23.2, "the_continuum": 20.9, "zero_point_energy": 2.6, "thermal_enthalpy": -2.4, "minus_T_times_entropy": 58.7}, "the_same_rise_by_the_structures'_B3LYP-D4_kJ_per_mol": 44.2}, "rates": [{"celsius": 25, "barrier_by_ωB97M-V_kJ_per_mol": 56.6, "log10_of_the_rate_per_second_with_1_mol_per_L_of_etchant": {"ωB97M-V": 2.9, "PBE0-D3(BJ)": 5.1, "r²SCAN-D4": 7.9, "LC-ωPBE-D3(BJ)": -0.2, "ωB97M-V in C-PCM": 1.0}, "log10_of_the_dilute_rate_constant_from_the_separate_reactants_by_ωB97M-V_L_per_mol_s": 2.9}, {"celsius": 80, "barrier_by_ωB97M-V_kJ_per_mol": 67.6, "log10_of_the_rate_per_second_with_1_mol_per_L_of_etchant": {"ωB97M-V": 2.9, "PBE0-D3(BJ)": 4.7, "r²SCAN-D4": 7.3, "LC-ωPBE-D3(BJ)": 0.3, "ωB97M-V in C-PCM": 1.3}}], "net_reaction": {"about": "That bond's reaction with the neutral reagent, between separate molecules in the continuum with no explicit water, each at 1 mol/L but for water, which is pure. The path's own products may differ from these, as by taking up water. Against eight measured equilibria, ωB97M-V's net reactions are 28 kJ/mol (109%) too favourable for the four in which HF replaces a borate's OH, and 6 (47%) off on average for the rest.", "smiles": "F[Si](F)(F)[Ge]([SiH3])([SiH3])[SiH3] + OO >> F[Si](F)(F)[O][Ge]([SiH3])([SiH3])[SiH3] + O", "free_energy_at_25_C_kJ_per_mol": {"ωB97M-V": -441.8, "PBE0-D3(BJ)": -423.2, "r²SCAN-D4": -435.9, "LC-ωPBE-D3(BJ)": -434.2, "CCSD(T)": -451.2, "ωB97M-V in C-PCM": -442.0}, "energy_without_thermal_terms_by_ωB97M-V_kJ_per_mol": -455.6}, "other_saddles_or_held_points": {"about": "These are the structures' own B3LYP-D4 energies, with no thermal terms, above the reactants' complex. None is on the paths above.", "list": [{"between": ["the reactants' complex", "an adduct"], "is_a_saddle": true, "energy_kJ_per_mol": 10.8, "changing_bonds_ang": ["Si–O 2.11"]}, {"between": ["an adduct", "an adduct"], "is_a_saddle": true, "energy_kJ_per_mol": 18.4, "changing_bonds_ang": ["O–H 1.07", "O–H 1.19", "O–H 1.22", "O–H 1.42"]}]}, "starts_in_the_search": 9413, "series": ["SiF₃ bound to a larger piece of Si or SiGe, in which what changes is the group that leaves", "SiF₃–Ge(SiH₃)₃ with each etchant"], "structures_ang": {"the separate cluster": ["F 2.058 0.476 2.458", "Si 2.004 -0.116 0.966", "F 2.585 -1.608 1.106", "F 3.147 0.687 0.173", "Ge -0.124 0.006 -0.054", "Si -0.904 2.239 0.319", "Si -1.477 -1.647 1.029", "Si 0.245 -0.470 -2.372", "H -2.232 2.390 -0.324", "H 0.051 3.207 -0.275", "H -1.024 2.487 1.777", "H -1.563 -1.350 2.480", "H -2.834 -1.613 0.431", "H -0.876 -2.989 0.828", "H -1.061 -0.440 -3.075", "H 0.857 -1.814 -2.514", "H 1.148 0.554 -2.952"], "the reactants' complex": ["F -1.147 -1.600 0.318", "Si 0.398 -1.520 0.765", "F 0.414 -1.256 2.350", "F 0.806 -3.090 0.709", "Ge 1.947 -0.359 -0.598", "Si 2.783 1.521 0.620", "Si 3.683 -1.956 -1.018", "Si 0.886 0.206 -2.670", "O -0.918 1.887 0.194", "O -0.385 1.001 1.193", "O -2.394 0.835 2.906", "O -2.681 0.280 -1.143", "O -4.330 0.212 1.095", "H 4.189 1.757 0.201", "H 2.765 1.230 2.075", "H 1.990 2.740 0.335", "H 4.755 -1.311 -1.819", "H 4.261 -2.442 0.261", "H 3.144 -3.114 -1.776", "H 0.284 1.559 -2.611", "H -0.166 -0.793 -2.984", "H 1.915 0.176 -3.741", "H -1.528 1.306 -0.329", "H -1.114 0.975 1.885", "H -2.638 1.678 3.318", "H -3.148 0.610 2.301", "H -2.278 -0.595 -1.265", "H -2.989 0.552 -2.022", "H -4.679 -0.687 1.199", "H -3.823 0.195 0.252"], "saddle 1": ["F -1.206 -1.659 0.174", "Si 0.234 -1.292 0.868", "F 0.195 -1.493 2.492", "F 0.822 -2.852 0.638", "Ge 1.956 -0.304 -0.463", "Si 2.572 1.911 0.189", "Si 3.845 -1.768 -0.421", "Si 1.136 -0.245 -2.708", "O -0.613 1.327 0.227", "O -0.471 0.421 1.327", "O -2.426 0.686 2.714", "O -2.732 0.344 -1.150", "O -4.393 0.571 1.028", "H 4.050 2.065 0.119", "H 2.147 2.200 1.583", "H 1.967 2.921 -0.716", "H 5.014 -1.128 -1.083", "H 4.234 -2.099 0.976", "H 3.550 -3.038 -1.135", "H 0.109 0.816 -2.865", "H 0.523 -1.551 -3.071", "H 2.241 0.028 -3.667", "H -1.398 0.980 -0.281", "H -1.441 0.561 2.030", "H -3.237 0.649 2.098", "H -2.424 1.563 3.132", "H -2.488 -0.580 -1.329", "H -2.925 0.738 -2.015", "H -4.934 -0.229 1.129", "H -3.907 0.455 0.177"], "intermediate 1": ["F -2.009 -2.574 0.299", "Si -1.626 -1.276 -0.721", "F -2.094 -2.116 -2.046", "F -2.909 -0.418 -0.127", "Ge 0.629 -1.257 0.131", "Si 0.696 -0.200 2.272", "Si 2.223 -0.319 -1.378", "Si 1.229 -3.544 0.508", "O -2.122 0.631 -2.644", "O -1.103 0.127 -1.719", "O -2.532 1.984 1.327", "O -0.823 2.410 -0.537", "O 1.467 3.292 0.249", "H -0.385 -0.749 3.134", "H 0.509 1.270 2.174", "H 2.000 -0.458 2.939", "H 1.986 1.125 -1.627", "H 2.150 -1.033 -2.681", "H 3.605 -0.476 -0.848", "H 2.694 -3.676 0.736", "H 0.527 -4.087 1.701", "H 0.872 -4.384 -0.667", "H -1.774 0.321 -3.498", "H -0.800 1.498 -0.989", "H -2.156 1.860 2.213", "H -2.822 1.095 1.044", "H 0.105 2.693 -0.216", "H -1.455 2.307 0.266", "H 2.168 3.061 -0.383", "H 1.749 2.893 1.088"], "saddle 2": ["F 2.701 -0.145 0.517", "Si 1.083 0.033 0.875", "F 1.423 0.239 2.469", "F 0.989 1.514 0.163", "Ge -1.371 -0.135 1.364", "Si -2.690 -1.219 -0.298", "Si -2.113 2.133 1.567", "Si -1.710 -1.248 3.450", "O 0.580 -1.296 -0.028", "O 1.616 -2.065 -0.979", "O -0.070 1.316 -2.515", "O 1.853 -0.359 -2.890", "O 3.843 0.863 -1.825", "H -2.400 -2.678 -0.320", "H -2.391 -0.670 -1.647", "H -4.151 -1.055 -0.057", "H -1.245 2.886 2.512", "H -3.514 2.220 2.066", "H -2.057 2.817 0.247", "H -1.094 -0.486 4.570", "H -3.156 -1.420 3.757", "H -1.090 -2.601 3.422", "H 1.074 0.301 -2.794", "H 1.040 -2.819 -1.202", "H 0.109 1.660 -1.621", "H 3.654 0.582 -0.908", "H 1.713 -1.098 -2.193", "H -0.033 2.089 -3.099", "H 4.718 0.499 -2.033", "H 2.689 0.141 -2.567"], "the products' complex": ["F -0.020 0.854 3.449", "Si -0.154 -0.112 2.129", "F 1.414 -0.681 2.397", "F -1.755 0.471 1.913", "Ge -0.795 1.292 -0.653", "Si -1.698 3.257 0.387", "Si 0.703 1.765 -2.471", "Si -2.417 -0.388 -1.217", "O 0.307 0.504 0.642", "O -0.725 -1.680 2.285", "O 2.592 0.049 -0.208", "O 2.733 -2.436 -0.340", "O 0.363 -3.414 0.436", "H -0.878 3.574 1.583", "H -3.109 3.039 0.790", "H -1.643 4.405 -0.555", "H -0.096 2.471 -3.506", "H 1.253 0.516 -3.055", "H 1.817 2.643 -2.034", "H -2.693 -0.347 -2.677", "H -1.856 -1.718 -0.869", "H -3.689 -0.177 -0.483", "H 1.638 0.255 0.212", "H 1.845 -2.812 -0.074", "H 3.273 0.375 0.407", "H 2.682 -1.006 -0.277", "H -1.688 -1.758 2.212", "H 2.893 -2.743 -1.246", "H -0.267 -3.377 -0.300", "H -0.027 -2.822 1.124"]}, "run_times": ["search by a learned potential (OrbMol-v2) plus a model of solvation (30 atoms): 709 s on 32 vCPUs (AMD EPYC).", "convergence of saddles, with the descents to their ends, by B3LYP-D4 in C-PCM water, in PySCF, 4 runs (30 atoms): 987 to 3,197 s each on 16 vCPUs (AMD EPYC).", "relaxation of the lowest candidates by B3LYP-D4 in C-PCM water, in PySCF, 5 runs (30 atoms): 255 to 928 s each on 16 vCPUs (AMD EPYC, Intel Xeon).", "vibrations by B3LYP-D4 in C-PCM water, in PySCF, 5 runs (30 atoms): 859 to 1,233 s each on 32 vCPUs (AMD EPYC).", "def2-TZVPD single points in PySCF, in four functionals in SMD water, and in ωB97M-V also in C-PCM and a vacuum, 6 runs (30 atoms): 770 to 1,243 s each on 8 vCPUs (AMD EPYC, Intel Xeon).", "search by a learned potential (OrbMol-v2) plus a model of solvation, 3 runs (13 to 18 atoms): 121 to 215 s each on 16 vCPUs (AMD EPYC).", "relaxation of the lowest candidates by B3LYP-D4 in C-PCM water, in PySCF, 2 runs (17 to 18 atoms): 310 to 667 s each on 8 vCPUs (AMD EPYC).", "vibrations by B3LYP-D4 in C-PCM water, in PySCF, 2 runs (17 to 18 atoms): 290 to 427 s each on 16 vCPUs (AMD EPYC).", "relaxation of the lowest candidates by B3LYP-D4 in C-PCM water, in PySCF, 3 runs (3 to 13 atoms): 17 to 130 s each on 4 vCPUs (AMD EPYC).", "vibrations by B3LYP-D4 in C-PCM water, in PySCF, 3 runs (3 to 13 atoms): 7 to 184 s each on 4 vCPUs (AMD EPYC, Intel Xeon).", "search by a learned potential (OrbMol-v2) plus a model of solvation, 2 runs (3 to 4 atoms): 10 to 60 s each on 4 vCPUs (AMD EPYC).", "def2-TZVPD single points in PySCF, in four functionals in SMD water, and in ωB97M-V also in C-PCM and a vacuum, 5 runs (3 to 18 atoms): 18 to 426 s each on 4 vCPUs (AMD EPYC, Intel Xeon)."]}